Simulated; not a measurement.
{"formula": "UCr4C4", "space_group": "I4/m", "property": "magnetic ground state among collinear orders", "method": {"name": "r²SCAN", "program": "dft", "known_error": "On compounds of Ce, Yb and the actinides in our tests, it told rightly whether a magnet has a net moment or is an antiferromagnet in 29 of 41, and gave moments to 30 of 43 that have no magnetic order."}, "notes": ["The moments are spins alone, and a site's is that within a sphere whose radius is about 0.4 of its atom's shortest bond.", "The values with spin–orbit coupling rest on a further run, with no atom moved and the spins started along c. All the others leave it out.", "A partly filled 5f shell has several states in r²SCAN, and a calculation can end in one that is up to 0.1 eV per atom above the lowest, with another gap and another ranking of the magnetic orders. In our tests, r²SCAN's volumes for metals with moments on uranium ran from 4% too small to 7% too large. In our tests against measurement, r²SCAN bound uranium's carbides too weakly, by 0.05 to 0.3 eV per atom, and most where they have least carbon.", "The moments on uranium are the spins alone, without the orbital moment, which opposes the spin and is usually as large or larger. The real moments on uranium, and their order, may be quite different, and in many such metals they vanish.", "DFT can miss strong correlation in the 5f bands of uranium, so the real states at the Fermi level may be quite different.", "r²SCAN can give a metal moments that are too large, or that the real one lacks, and can choose the wrong order."], "caution": "Some of these results are doubtful; see the notes after them.", "values": {"magnetic_order": "antiferromagnetic", "kind_of_order_is_decided_in_this_method": true, "net_moment_μB_per_formula_unit": 0.0, "site_moments_μB": {"U": [1.46, -1.46], "Cr": [1.24, -1.24, 1.14, -1.14], "C": [0.08, -0.08, 0.04, -0.04]}, "with_spin_orbit": {"sizes_of_spin_moments_μB": {"U": 1.23, "Cr": {"from": 1.12, "to": 1.23}}}, "without_it_on_the_same_k_points": {"sizes_of_spin_moments_μB": {"U": 1.46, "Cr": {"from": 1.14, "to": 1.24}}}, "list_of_orders": [{"order": "the ground state's order (spins opposed in all of the Cr–Cr pairs at 2.65 Å, none at 2.92 Å, none of the U–U pairs at 3.13 Å and half of the Cr–U pairs at 3.17 Å)", "energy_meV_per_magnetic_atom": -5.9}, {"order": "Cr opposed to U (spins opposed in none of the Cr–Cr pairs at 2.65 Å, none at 2.92 Å, none of the U–U pairs at 3.13 Å and all of the Cr–U pairs at 3.17 Å) (1.1 μB on U)", "energy_meV_per_magnetic_atom": 0}, {"order": "parallel spins (1.1 μB on U and 0.9 μB on Cr)", "energy_meV_per_magnetic_atom": 6.1}]}, "structure": {"cell": {"a": 7.907, "c": 3.127}, "sites": [["U", "2a", 0, 0, 0], ["Cr", "8h", 0.1768, 0.3661, 0], ["C", "8h", 0.2607, 0.5973, 0]], "relaxed_in": "r²SCAN", "starting_structure": "a calculated one from the Materials Project"}, "ground_state": {"method": "r²SCAN", "program": "dft", "energy_above_hull_meV_per_atom": 0}, "notes_on_the_results": {"notes": ["By their coarse meshes of k-points, the list's energies can be several meV off.", "Spins are opposed in all of the Cr–Cr pairs at 2.68 Å and in none at 2.93 Å. The spins form alternating (100) layers, 1.2 to 1.5 Å apart.", "This is the lowest state found from 18 collinear starts. The list's distances and energies, per U or Cr atom, are from rougher runs with fewer k-points, on the structure relaxed from parallel spins. With the two compared states relaxed and with the full k-points, this state lies 11.8 meV per U or Cr atom below the state that parallel spins led to. Some spins of a parallel start turned over by themselves, so there is no relaxed parallel state to compare with. The list leaves out further states, from +21 up.", "In its magnetic order, a distortion shifts atoms by up to 0.02 Å, which is averaged out in the structure that is given.", "Spin–orbit coupling takes the ground state's density of states at the Fermi level from 0.37 to 0.48 per eV per atom."]}}